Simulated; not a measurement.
{"formula": "Nb13Ru3", "space_group": "Amm2", "property": "plasma frequency and Fermi velocity", "method": {"name": "r²SCAN", "program": "The DFT code and BoltzTraP2 26.3.1", "known_error": "In our tests on 28 metals, its plasma frequencies missed the measured ones by 13% in the median and were mostly too high, most of all in the magnets Fe and FeSn, at 1.7 and 2.6 times the measured."}, "notes": ["BoltzTraP2 interpolated the bands from 317 irreducible k-points. The sums over the Fermi surface are at 300 K, without spin–orbit coupling. The plasma frequency is Drude's, unscreened. All electrons are taken to have one mean free path λ, which isn't calculated. Correlations that make electrons heavier are left out."], "values": {"plasma_frequency_eV": 5.66, "rms_fermi_velocity_1e5_m_per_s": 5.83, "resistivity_times_mean_free_path_1e-16_ohm_m2": 9.72, "lowest_plasma_frequency_eV": 5.56, "highest_plasma_frequency_eV": 5.84, "resistivity_times_mean_free_path_along_best_axis_1e-16_ohm_m2": 9.22, "resistivity_times_mean_free_path_along_worst_axis_1e-16_ohm_m2": 10.0}, "structure": {"cell": {"a": 6.499, "b": 9.167, "c": 9.173}, "sites": [["Nb", "2a", 0, 0, 0], ["Nb", "2a", 0, 0, 0.4894], ["Nb", "2b", 0.5, 0, 0.0004], ["Nb", "4c", 0.2528, 0, 0.7461], ["Nb", "4d", 0, 0.2472, 0.2455], ["Nb", "4e", 0.5, 0.2392, 0.2505], ["Nb", "8f", 0.2532, 0.2461, 0.4973], ["Ru", "2b", 0.5, 0, 0.5108], ["Ru", "4c", 0.2462, 0, 0.2443]], "relaxed_in": "r²SCAN", "starting_structure": "a calculated one from the Alexandria database"}, "ground_state": {"method": "r²SCAN", "program": "dft", "energy_above_hull_meV_per_atom": 29, "magnetic_order": "none"}, "notes_on_the_results": {"notes": ["The plasma frequency is 5.84 eV along b, 5.59 along a and 5.56 along c, with a root mean square of 5.66. On their own k-mesh, these sums have 0.62 states per eV and atom at the Fermi level.", "The resistivity times λ is 9.22 × 10⁻¹⁶ Ω m² along b, 9.96 along a and 10.0 along c, with a harmonic mean of 9.72."]}, "run_times": {"this_property": ["r²SCAN single point with band energies, 5 runs (16 atoms, 180 k-points): from 17 s (bands at 124 k-points) to 73 s (bands at 320 k-points) on 16 vCPUs, summing to 3.9 min.", "BoltzTraP2, band interpolation and Boltzmann transport, 3 runs (16 atoms): from 5 s (12 bands, 54 irreducible k-points) to 7 s (13 bands, 317 irreducible k-points) on 4 vCPUs (Intel Xeon), summing to 17 s.", "Together these used 63 vCPU-minutes."]}}